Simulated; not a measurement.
{"formula": "Fe3Ir5", "space_group": "Cmmm", "property": "magnetic ground state among collinear orders", "method": {"name": "r²SCAN", "program": "dft", "known_error": "On metals of V to Ni other than oxides and halides in our tests, it told rightly whether a magnet has a net moment or is an antiferromagnet in 82 of 96, made strong magnets' net moments 14% too large on average, and gave moments to 13 of 22 that have no magnetic order. Its competing phases and elements may have used one too. Put on one zero, their energies agreed within 0.13 meV per atom in nine of ten, but about one magnetic run in fifty ended in another state."}, "notes": ["The moments are spins alone, and a site's is that within a sphere whose radius is about 0.4 of its atom's shortest bond.", "A label such as Fe1 counts that element's sites, in the structure's order.", "The values with spin–orbit coupling rest on a further run, with no atom moved and the spins started along c. All the others leave it out.", "r²SCAN puts the magnetic metals Cr, Fe and Co too low in energy beside many of their compounds, so one that has been made can seem unstable, most of all where that element is among its competing phases.", "r²SCAN can give a metal moments that are too large, or that the real one lacks, and can choose the wrong order."], "caution": "Some of these results are doubtful; see the notes after them.", "values": {"magnetic_order": "antiferromagnetic", "kind_of_order_is_decided_in_this_method": true, "net_moment_μB_per_formula_unit": 0.0, "site_moments_μB": {"Fe1": [3.15, -3.15], "Fe2": [3.24, -3.24], "Ir1": [0.15, -0.15]}, "with_spin_orbit": {"sizes_of_spin_moments_μB": {"Fe": 3.19, "Ir": {"from": 0.0, "to": 0.13}}}, "without_it_on_the_same_k_points": {"sizes_of_spin_moments_μB": {"Fe": 3.21, "Ir": {"from": 0.0, "to": 0.15}}}, "list_of_orders": [{"order": "the ground state's order (spins opposed in half of the Fe1–Fe2 pairs at 2.81 Å, none of the Fe2–Fe2 pairs at 3.66 Å and all at 3.70 Å)", "energy_meV_per_magnetic_atom": -126}, {"order": "spins opposed in all of the Fe1–Fe2 pairs at 2.81 Å, all of the Fe2–Fe2 pairs at 3.66 Å and none at 3.70 Å", "energy_meV_per_magnetic_atom": -115}, {"order": "spins opposed in half of the Fe1–Fe2 pairs at 2.81 Å, all of the Fe2–Fe2 pairs at 3.66 Å and none at 3.70 Å", "energy_meV_per_magnetic_atom": -102}, {"order": "parallel spins", "energy_meV_per_magnetic_atom": 0}]}, "structure": {"cell": {"a": 7.229, "b": 7.791, "c": 3.857}, "sites": [["Fe", "2a", 0, 0, 0], ["Fe", "4j", 0, 0.2617, 0.5], ["Ir", "2b", 0.5, 0, 0], ["Ir", "4e", 0.25, 0.25, 0], ["Ir", "4h", 0.2377, 0, 0.5]], "relaxed_in": "r²SCAN", "starting_structure": "a calculated one from the Alexandria database"}, "ground_state": {"method": "r²SCAN", "program": "dft", "energy_above_hull_meV_per_atom": 42}, "notes_on_the_results": {"notes": ["By their coarse meshes of k-points, the list's energies can be several meV off.", "Spins are opposed in half of the Fe1–Fe2 pairs at 2.81 Å and in none of the Fe2–Fe2 pairs at 3.62 Å.", "This is the lowest state found from 15 collinear starts. The list's distances and energies, per Fe, are from rougher runs with fewer k-points, on the structure relaxed from parallel spins. With the two compared states relaxed and with the full k-points, this state lies 130 meV per Fe below parallel spins. The list leaves out further states, from −89 up."]}}